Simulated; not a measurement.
{"material": "GaN with B on 8.33% of the cation sites, stress-free", "wanted": "its permittivity, stiffness and piezoelectric constants", "series": ["GaN with 4 X on cation sites, in a cell of 48 formula units, stress-free: the element X changes", "Wurtzites with 4 B on cation sites, in a cell of 48 formula units, stress-free: the host changes", "GaN with n B on cation sites, in a cell of 48 formula units, stress-free: the number n changes"], "method": "Plane-wave PAW DFT in our DFT code, at 0 K, in a neutral periodic cell of 48 formula units, Ga44B4N48, with a smooth cutoff centred at 570 eV (510 in HSE06). Structures were searched with the learned potential PET-MAD, and relaxed on the forces of r²SCAN+rVV10. The cations are in one fixed quasi-random arrangement. The cell's a and c are relaxed, and it keeps its hexagonal shape. Values in r²SCAN, PBEsol, LDA and HSE06 are each relaxed again in that functional, on its own lattice. Gaps are between the last filled and the first empty level on four k-points that include Γ, after a search for lower electronic states. Optical permittivities and Born charges are by perturbation theory, on k-points that our DFT code refines. The ions' harmonic response, the stiffness and the Berry phases are by finite differences on a shifted 2×2×2 k-mesh, and in HSE06 on those four points.", "definitions": "Permittivities are relative and at fixed strain, stiffnesses are at fixed field, and piezoelectric constants are the proper ones. All are those of one domain, with no part from moving walls, hopping defects or a change of phase. Axis 3 is c, from a cation to the anion that it bonds along c, and the tensors are averaged about it. d33f = e33/C33 and e31f = e31 − e33·C13/C33 are a clamped film's, kt² = e33²/(e33² + ε₀·ε33·C33), and the sound speed is the longitudinal one at open circuit. The effective polar frequency is that at which one vibration with all the Born charges' strength would give the ions' part of the permittivity. The shifts are means along axis 3, for a field or a strain along it, and linearity is tested only there. Coordinations are Hoppe's effective ones.", "known_errors": ["Mean errors of r²SCAN+rVV10 against measurements at room temperature, with marks that were set beforehand: undoped wurtzites' stiffness, 5% on 15 values (mark 10%); undoped wurtzites' piezoelectric constants, 17% on 6 values (mark 20%); undoped wurtzites' static permittivity, 8% on 5 values (mark 15%); d33 in wurtzite alloys other than AlScN, 57% on 4 values (mark 30%), which misses; their gain in d33, 37% on 6 changes with doping (mark 50%); wurtzites' optical permittivity, 12% on 11 values (mark 10%) and 37% on 5 changes with doping (mark 50%), which misses.", "For GaN alone, the sizes were off by these amounts: static permittivity +0 to +1% (2 values); stiffness −2 to +5% (5 values); optical permittivity +1% (1 value).", "Most alloys' measured values are films' or resonators', and laboratories differ by up to about half, so that error may not all be the method's. Strained films, GaN's piezoelectric constants and hosts other than AlN, GaN and ZnO weren't checked against measurements.", "Against denser k-meshes, in three alloys, the semilocal permittivities, stiffnesses and e33 moved by 0.2% at most, and the shears' e by under 2%.", "In 8 polar cells VASP, along our DFT code's patterns of shifts, differed on average by 12.6% in the ions' part of ε33, 1.2% in e33 and 0.3% in C33.", "In 12 nitride alloys, the standard deviation between two or three quasi-random arrangements was 0 to 8% in e33, 1 to 12% in d33f and 0 to 5% in ε33."], "phases": {"wurtzite": {"static_permittivity_33": {"r²SCAN+rVV10": 10.92, "r²SCAN": 11.04, "PBEsol": 11.44, "LDA": 10.93, "HSE06": 10.59}, "static_permittivity_11": {"r²SCAN+rVV10": 9.74, "r²SCAN": 9.81, "PBEsol": 10.24, "LDA": 9.83, "HSE06": 9.44}, "optical_permittivity_33": {"r²SCAN+rVV10": 5.55, "r²SCAN": 5.54, "PBEsol": 6.01, "LDA": 5.81, "HSE06": 5.24}, "optical_permittivity_11": {"r²SCAN+rVV10": 5.37, "r²SCAN": 5.37, "PBEsol": 5.82, "LDA": 5.63, "HSE06": 5.09}, "e33_C_per_m2": {"r²SCAN+rVV10": 0.6, "r²SCAN": 0.51, "PBEsol": 0.62, "LDA": 0.69, "HSE06": 0.61}, "e31_C_per_m2": {"r²SCAN+rVV10": -0.39, "r²SCAN": -0.35, "PBEsol": -0.39, "LDA": -0.43, "HSE06": -0.37}, "e15_C_per_m2": {"r²SCAN+rVV10": -0.26, "r²SCAN": -0.23, "PBEsol": -0.26, "LDA": -0.29, "HSE06": -0.25}, "d33_pm_per_V": {"r²SCAN+rVV10": 2.0, "r²SCAN": 1.7, "PBEsol": 2.1, "LDA": 2.2, "HSE06": 2.0}, "d31_pm_per_V": {"r²SCAN+rVV10": -1.1, "r²SCAN": -1.0, "PBEsol": -1.2, "LDA": -1.3, "HSE06": -1.1}, "d15_pm_per_V": {"r²SCAN+rVV10": -2.5, "r²SCAN": -2.2, "PBEsol": -2.6, "LDA": -2.8, "HSE06": -2.3}, "d33f_pm_per_V": {"r²SCAN+rVV10": 1.43, "r²SCAN": 1.25, "PBEsol": 1.55, "LDA": 1.61, "HSE06": 1.47}, "e31f_C_per_m2": {"r²SCAN+rVV10": -0.53, "r²SCAN": -0.47, "PBEsol": -0.54, "LDA": -0.6, "HSE06": -0.52}, "thickness_coupling_kt2_percent": {"r²SCAN+rVV10": 0.9, "r²SCAN": 0.7, "PBEsol": 0.9, "LDA": 1.1, "HSE06": 0.9}, "C33_GPa": {"r²SCAN+rVV10": 417, "r²SCAN": 410, "PBEsol": 397, "LDA": 426, "HSE06": 416}, "C11_GPa": {"r²SCAN+rVV10": 385, "r²SCAN": 381, "PBEsol": 364, "LDA": 388, "HSE06": 388}, "C12_GPa": {"r²SCAN+rVV10": 140, "r²SCAN": 136, "PBEsol": 132, "LDA": 142, "HSE06": 138}, "C13_GPa": {"r²SCAN+rVV10": 103, "r²SCAN": 100, "PBEsol": 97, "LDA": 105, "HSE06": 102}, "C44_GPa": {"r²SCAN+rVV10": 104, "r²SCAN": 105, "PBEsol": 98, "LDA": 104, "HSE06": 107}, "sound_speed_along_c_km_per_s": {"r²SCAN+rVV10": 8.32, "r²SCAN": 8.27, "PBEsol": 8.14, "LDA": 8.32, "HSE06": 8.33}, "gap_eV": {"r²SCAN+rVV10": 2.58, "r²SCAN": 2.58, "PBEsol": 2.1, "LDA": 2.34, "HSE06": 3.46}, "lattice_constants_A": {"r²SCAN+rVV10": [3.125, 5.093], "r²SCAN": [3.132, 5.103], "PBEsol": [3.13, 5.102], "LDA": [3.101, 5.059], "HSE06": [3.132, 5.094]}, "what_explains_them_in_r²SCAN+rVV10": {"c_over_a": 1.63, "mean_u": 0.377, "least_and_most_buckling_of_a_column_A": [0.56, 0.77], "volume_per_cation_site_A3": 21.54, "density_g_per_cm3": 6.077, "by_element": {"Ga": {"coordination": 4.0, "bond_A": 1.938, "bader_charge_e": 1.66, "born_charge_11_33_e": [2.62, 2.76], "shift_against_N_pm_per_MV_per_cm": 0.23, "shift_against_N_pm_per_percent_of_strain": 0.83}, "B": {"coordination": 3.9, "bond_A": 1.65, "bader_charge_e": 2.2, "born_charge_11_33_e": [2.37, 2.42], "shift_against_N_pm_per_MV_per_cm": 0.25, "shift_against_N_pm_per_percent_of_strain": -0.6}, "N": {"coordination": 3.7, "bond_A": 1.889, "bader_charge_e": -1.71, "born_charge_11_33_e": [-2.6, -2.73]}}, "largest_shear_stress_that_the_held_shape_leaves_GPa": 0.2, "effective_polar_frequency_11_33_per_cm": [570, 538], "ions'_part_of_the_permittivity_33": {"linear": 5.38, "between fields of ±1 MV/cm": 5.38}, "with_the_ions_clamped": {"e33_C_per_m2": -0.87, "C33_GPa": 489}, "ions'_part_of_e33_C_per_m2": {"linear": 1.46, "between strains of ±0.5%": 1.46}}}}, "changes": {"from": "GaN, stress-free", "the wurtzite phase's static permittivity along c": {"r²SCAN+rVV10": 0.38, "r²SCAN": 0.41, "PBEsol": 0.25, "LDA": 0.23, "HSE06": 0.31, "methods_agree_on_the_sign": "yes"}, "the wurtzite phase's e33, in C/m²": {"r²SCAN+rVV10": -0.19, "r²SCAN": -0.22, "PBEsol": -0.13, "LDA": -0.12, "HSE06": -0.16, "methods_agree_on_the_sign": "yes"}, "the wurtzite phase's d33 with its plane clamped, in pm/V": {"r²SCAN+rVV10": -0.53, "r²SCAN": -0.57, "PBEsol": -0.41, "LDA": -0.37, "HSE06": -0.45, "methods_agree_on_the_sign": "yes"}, "the wurtzite phase's thickness coupling kt², in %": {"r²SCAN+rVV10": -0.7, "r²SCAN": -0.7, "PBEsol": -0.6, "LDA": -0.6, "HSE06": -0.7, "methods_agree_on_the_sign": "yes"}, "the wurtzite phase's C33, in GPa": {"r²SCAN+rVV10": 13, "r²SCAN": 11, "PBEsol": 15, "LDA": 17, "HSE06": 15, "methods_agree_on_the_sign": "yes"}}, "r²SCAN+rVV10_structure_of_the_wurtzite_phase": {"cell_A": [[9.375, 0.0, 0.0], [0.0, 10.825, 0.0], [0.0, 0.0, 10.186]], "fractional_positions": {"Ga": "0.0007 0.9975 0.0010; 0.1685 0.2500 0.0008; 0.9985 0.1668 0.2502; 0.1735 0.4175 0.2560; 0.0067 0.0004 0.5009; 0.1746 0.2473 0.5003; 0.9997 0.1657 0.7519; 0.1750 0.4166 0.7433; 0.0015 0.4994 0.0008; 0.1695 0.7505 0.0004; 0.9958 0.6670 0.2505; 0.1725 0.9180 0.2574; 0.0086 0.5022 0.5015; 0.1761 0.7474 0.5015; 0.9989 0.6676 0.7518; 0.1723 0.9171 0.7434; 0.3344 0.9998 0.9986; 0.4982 0.2562 0.9926; 0.3380 0.1628 0.2549; 0.4982 0.4248 0.2535; 0.4927 0.2542 0.5049; 0.3366 0.1694 0.7440; 0.3356 0.4985 0.9906; 0.5019 0.7486 0.0057; 0.3389 0.6595 0.2554; 0.4999 0.9131 0.2565; 0.4958 0.7469 0.4936; 0.3394 0.6578 0.7439; 0.4968 0.9164 0.7434; 0.6641 0.0004 0.0002; 0.8326 0.2517 0.0016; 0.6645 0.1701 0.2502; 0.8293 0.4255 0.2518; 0.6582 0.0034 0.5010; 0.8335 0.2527 0.5009; 0.6633 0.1741 0.7508; 0.8263 0.4179 0.7501; 0.6602 0.5025 0.9989; 0.8276 0.7471 0.0065; 0.8275 0.9117 0.2519; 0.6548 0.5025 0.4986; 0.8291 0.7484 0.4944; 0.6606 0.6608 0.7490; 0.8297 0.9146 0.7499", "B": "0.3353 0.9991 0.5016; 0.4996 0.4171 0.7403; 0.3400 0.4947 0.5016; 0.6644 0.6667 0.2513", "N": "0.9993 0.9950 0.1924; 0.1700 0.2487 0.1926; 0.0021 0.1696 0.4389; 0.1940 0.4242 0.4504; 0.9992 0.9975 0.6895; 0.1658 0.2484 0.6879; 0.9996 0.1662 0.9418; 0.1667 0.4160 0.9337; 0.0038 0.4988 0.1917; 0.1706 0.7499 0.1931; 0.0036 0.6709 0.4389; 0.1928 0.9248 0.4494; 0.9997 0.4998 0.6902; 0.1702 0.7462 0.6899; 0.9986 0.6684 0.9428; 0.1685 0.9170 0.9342; 0.3371 0.9976 0.1860; 0.4995 0.2576 0.1862; 0.3367 0.1428 0.4477; 0.4751 0.4248 0.4434; 0.3359 0.0033 0.6632; 0.4997 0.2745 0.6950; 0.3341 0.1656 0.9340; 0.4988 0.4192 0.9077; 0.3338 0.4991 0.1792; 0.5206 0.7390 0.2007; 0.3347 0.6386 0.4485; 0.4761 0.9245 0.4475; 0.3550 0.4881 0.6728; 0.5011 0.7493 0.6821; 0.3357 0.6669 0.9354; 0.4989 0.9144 0.9352; 0.6637 0.0011 0.1910; 0.8316 0.2555 0.1909; 0.6620 0.1728 0.4402; 0.8321 0.4222 0.4419; 0.6641 0.0051 0.6898; 0.8340 0.2509 0.6896; 0.6656 0.1680 0.9397; 0.8302 0.4193 0.9408; 0.6629 0.5233 0.1958; 0.8087 0.7375 0.1986; 0.6634 0.6676 0.4137; 0.8314 0.9195 0.4410; 0.6424 0.4889 0.6911; 0.8279 0.7454 0.6850; 0.6648 0.6670 0.9357; 0.8317 0.9144 0.9410"}}, "run_times": ["one phase's search with PET-MAD, and its r²SCAN+rVV10 relaxations in our DFT code (96 atoms): 140 s on 4 vCPUs (AMD EPYC).", "one phase's search with PET-MAD, and its r²SCAN+rVV10 relaxations in our DFT code (96 atoms): 143 s on 8 vCPUs (Intel Xeon).", "r²SCAN+rVV10 relaxations and responses to fields and strains, for 1 phase, in our DFT code (96 atoms): 108 s on one H200.", "the phases relaxed again in r²SCAN, in our DFT code, with steps from PET-MAD (96 atoms): 80 s on 4 vCPUs (AMD EPYC).", "r²SCAN relaxations and responses to fields and strains, for 1 phase, in our DFT code (96 atoms): 72 s on one H200.", "the phases relaxed again in PBEsol, in our DFT code, with steps from PET-MAD (96 atoms): 44 s on 4 vCPUs (AMD EPYC).", "PBEsol relaxations and responses to fields and strains, for 1 phase, in our DFT code (96 atoms): 68 s on one H200.", "the phases relaxed again in LDA, in our DFT code, with steps from PET-MAD (96 atoms): 46 s on 4 vCPUs (AMD EPYC).", "LDA relaxations and responses to fields and strains, for 1 phase, in our DFT code (96 atoms): 50 s on one H100.", "HSE06 relaxations and responses to fields and strains, for 1 phase, in our DFT code (96 atoms): 182 s on one H200."]}